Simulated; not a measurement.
{"fragment": "B2", "formula": "B2", "face": "Ru(0001)", "about": "Part of a survey of atoms and small clusters of C, B, Si and P, some with N or O, which a precursor or co-reactant might leave in the thermal atomic layer deposition of Ru on itself. The slab was cut from the crystal at rev-vdW-DF2's lattice (a = 2.711, c = 4.276 Å), and is 6.4 Å thick, with its lowest 50% of atoms held. In rev-vdW-DF2's tests of this slab with Cl, CO and an adatom, a finer k-mesh than the energies' moved an energy of adsorption by up to 0.01 eV (0.5%), a wider cell (where the site was the same) by 0.01 eV (0.6%), and more held layers by 0.07 eV (3.3%), where the percentages are of those energies' mean size.", "method": "Plane-wave PAW DFT. rev-vdW-DF2 made the structures and vibrations, from starts that learned potentials proposed, and r²SCAN+rVV10, optB88-vdW and RPBE are single points on those structures. optB88-vdW is close kin to rev-vdW-DF2, so their agreement shows little, and RPBE has no dispersion, so it binds large fragments too weakly. A star marks what is adsorbed. Each fragment is alone in its cell on a clean face, where a film that grows is crowded and rough. Energies are electronic, with no zero-point energy unless they say so. The slab is Ru64, with its lowest 32 atoms held, in a cell of 1.02 nm² by 20 Å, with a dipole correction. Its k-mesh is 2×2 shifted for structures and 3×3 shifted for energies, which are extrapolated from a Gaussian smearing of 0.2 eV. Each energy had a search for lower electronic states. rev-vdW-DF2's also tested for a magnet, and the other methods have spin only where it found one. Free molecules and solids were relaxed in rev-vdW-DF2 too, in cells and meshes of their own, and each method has one cutoff for them and the slab. Atoms count as bonded within 1.22 times the sum of their covalent radii plus 0.1 Å, and hollows of different stacking aren't told apart. Wavenumbers are with the slab held still, so by the reduced mass the stretch of a bond to one of its atoms is too low, by up to about half where that atom is much the lighter.", "search": "The learned potential PET-MAD relaxed 40 starts, which were made by docking it at random sites. It then tried 16 changes to the lowest. Another learned potential relaxed 48 more starts. DFT relaxed 1 of the proposed structures.", "known_errors": ["Against 9 binding energies of H, O and small molecules on Ru, Rh and Ir, derived from measurements, the mean absolute error was 0.33 eV (29% of the mean size) in rev-vdW-DF2, 0.49 (43%) in r²SCAN+rVV10, 0.33 (29%) in optB88-vdW and 0.29 (25%) in RPBE. In rev-vdW-DF2, all of them were too strong. RPBE's error is mostly that of NH₃ and two alkanes, which it binds too weakly or not at all. In rev-vdW-DF2, 7 differences between them of over 0.2 eV (0.61 on average) were 25% off, and 100% had the right sign. So rev-vdW-DF2 missed our pass mark (0.2 eV and 25%, with differences under 50% off and 85% right in sign). Trends between faces are barely tested. No measured case had a halogen, a precursor or a large ligand, or was on Mo or a compound.", "No measured case had B, Si, P, a bare cluster or a C–C scission, and the error in an energy of formation grows with each atom.", "A random 75 early fragments were searched again, about three times as hard and from another seed. In rev-vdW-DF2 that found a state over 0.1 eV lower (3% of a mean formation energy) in 6 of them, by at most 0.8 eV. The larger ones among them had had about 50 to 65 starts on PET-MAD, where later ones have 112."], "formation_energy_eV": {"reaction": "2 BH3(g) → B2* + 3 H2(g)", "rev-vdW-DF2": -2.46, "r²SCAN+rVV10": -2.63, "optB88-vdW": -2.15, "RPBE": -1.92, "range": "0.71 eV, 31% of their mean size (0.48 eV without RPBE)", "signs": "agree"}, "formation_energy_per_atom_eV": {"rev-vdW-DF2": -1.23, "r²SCAN+rVV10": -1.32, "optB88-vdW": -1.07, "RPBE": -0.96}, "in_rev-vdW-DF2": {"bonded": "B to 3 Ru (×2)", "bonds_to_the_slab_Å": {"B1–Ru(s)": [2.02, 2.12, 2.12], "B2–Ru(s)": [2.02, 2.13, 2.13]}, "own_bonds_Å": {"B1–B2": 1.67}, "bader_charge_e": -0.15, "bader_charges_e": {"B1": -0.08, "B2": -0.07}, "work_function_eV": {"clean": 5.3, "with_it": 5.39}, "d_band_centre_of_the_bonded_atoms_when_clean_eV": -1.46, "largest_move_of_a_slab_atom_Å": 0.15, "wavenumbers_cm-1": "367 383 387 494 581 882", "structure_Å": "B1 0.00 0.00 1.31; B2 0.00 -1.67 1.39; Ru(s) -1.48 -0.88 0.08; Ru(s) 1.48 -0.88 0.08; Ru(s) 0.00 1.60 0.08; Ru(s) 0.01 -3.21 0.09"}, "run_times": ["a search for a fragment's poses with the learned potential PET-MAD (66 atoms): 72 s on 16 vCPUs (AMD EPYC).", "relaxations with a learned potential, and not DFT (66 atoms): 5 s on one shared H100.", "rev-vdW-DF2 relaxation of a slab, 2 runs (64 to 66 atoms): 29 to 68 s each on 16 vCPUs (AMD EPYC).", "rev-vdW-DF2 single point on a slab, with a search for lower electronic states, 3 runs (64 to 66 atoms): 18 to 251 s each on 16 vCPUs (AMD EPYC, Intel Xeon).", "r²SCAN+rVV10 single point on a slab, with a search for lower electronic states, 2 runs (64 to 66 atoms): 89 to 160 s each on 16 vCPUs (AMD EPYC, Intel Xeon).", "optB88-vdW single point on a slab, with a search for lower electronic states, 2 runs (64 to 66 atoms): 27 to 88 s each on 16 vCPUs (AMD EPYC, Intel Xeon).", "RPBE single point on a slab, with a search for lower electronic states, 2 runs (64 to 66 atoms): 27 to 154 s each on 16 vCPUs (AMD EPYC, Intel Xeon).", "rev-vdW-DF2 force constants of an adsorbate by finite differences in the DFT code (66 atoms): 236 s on 16 vCPUs (Intel Xeon)."]}